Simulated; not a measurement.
{"formula": "Cu3CoCl2F6", "space_group": "C2/m", "property": "electric field gradients and quadrupole couplings", "method": {"name": "r²SCAN+U (U = 3 eV on Cu and 2.3 eV on Co)", "program": "dft", "known_error": "In our tests on 74 crystals, none a known magnet or with a U, 83 quadrupole couplings lay typically 10% from the measured ones, but small ones can be far off, and in four salts with nearly degenerate d orbitals Fe's Mössbauer splittings were mostly 1.6 to 3 times too large."}, "notes": ["The gradients are for atoms at rest. Vzz is the tensor's principal value of largest size. A coupling is the size of eQVzz/h, for the isotope's tabulated quadrupole moment Q (Stone, IAEA, INDC(NDS)-0833, 2021). A site's number counts its element's sites in the structure's order.", "The gradients are those of the magnetic state, whose order, uneven filling of the orbitals or slight distortion can give a site a gradient or an asymmetry that the structure's symmetry forbids. Where it makes a site's atoms differ, the largest is given. An NQR line leaves out the hyperfine field of that order, which would split it.", "The remaining notes are on the crystal's structure and ground state.", "In our tests on five chlorides and bromides, the gap in r²SCAN with a U was up to 1.5 eV too narrow. We have tested no fluoride, whose gap may be several eV too narrow.", "r²SCAN+U can choose the wrong magnetic order, or give one to a crystal that really has none.", "Where Cu is beyond divalent, the gap and the moments can be false: r²SCAN with a U gave both to LaCuO₃, whose films are paramagnetic metals (Wang et al., arXiv:2504.07369, 2025)."], "caution": "Some of these results are doubtful; see the notes after them.", "structure": {"cell": {"a": 11.944, "b": 5.806, "c": 4.866, "beta": 97.05}, "sites": [["Cu", "2a", 0, 0, 0], ["Cu", "4f", 0.25, 0.25, 0.5], ["Co", "2d", 0, 0.5, 0.5], ["Cl", "4i", 0.1979, 0, 0.8089], ["F", "4i", 0.3298, 0, 0.3506], ["F", "8j", 0.0559, 0.2403, 0.2612]], "relaxed_in": "r²SCAN+U (U = 3 eV on Cu and 2.3 eV on Co)", "starting_structure": "a calculated one from the Alexandria database"}, "values": {"sites": {"Cu1": {"Vzz_1e21_V_per_m2": -21.5, "asymmetry": 0.04, "Vzz_axis": "at 90° to its shortest bond (to F)", "isotope": "63Cu", "quadrupole_coupling_size_MHz": 114, "highest_NQR_line_MHz": 57.1}, "Cu2": {"Vzz_1e21_V_per_m2": -18.1, "asymmetry": 0.38, "Vzz_axis": "at 89° to its shortest bond (to F)", "isotope": "63Cu", "quadrupole_coupling_size_MHz": 96.2, "highest_NQR_line_MHz": 49.2}, "Co": {"Vzz_1e21_V_per_m2": -8.0, "asymmetry": 0.97, "isotope": "59Co", "quadrupole_coupling_size_MHz": 81.2, "highest_NQR_line_MHz": 15.7}, "Cl": {"Vzz_1e21_V_per_m2": -13.4, "asymmetry": 0.35, "isotope": "35Cl", "quadrupole_coupling_size_MHz": 26.5, "highest_NQR_line_MHz": 13.5}, "F1": {"Vzz_1e21_V_per_m2": -8.63, "asymmetry": 0.14}, "F2": {"Vzz_1e21_V_per_m2": 10.9, "asymmetry": 0.63}}}, "ground_state": {"method": "r²SCAN+U", "program": "dft", "energy_above_hull_meV_per_atom": 82, "magnetic_order": "ferrimagnetic"}, "notes_on_the_results": {"notes": ["By Löwdin's projections, Cu1's d orbitals hold 9.16 electrons, and dxy + dx²−y² − (dxz + dyz)/2 − dz² is −0.76, with z along the axis of Vzz; Cu2's d orbitals hold 9.27 electrons, and dxy + dx²−y² − (dxz + dyz)/2 − dz² is −0.66, with z along the axis of Vzz. These counts move charge from anions to cations, so they compare only between sites with like neighbours, and to about 0.03 electron. A positive imbalance makes Vzz more positive, but uneven p orbitals, which aren't counted, often outweigh it.", "Where the asymmetry is near 1, Vzz's sign and axis say little.", "The remaining notes are on the crystal's structure and ground state.", "The electrons with a U may settle in several states, and this is the lowest that a search found in this cell."]}, "run_times": {"this_property": ["r²SCAN+U single point with electric field gradients (12 atoms, 256 k-points, spin-polarised): 26 s on 16 vCPUs (Intel Xeon).", "r²SCAN+U single point (12 atoms, 256 k-points, spin-polarised): 30 s on 16 vCPUs (Intel Xeon).", "Together these used 15 vCPU-minutes."]}}